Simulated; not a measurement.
{"formula": "PtC4N2H16Cl6", "space_group": "Immm", "property": "band gap", "method": {"name": "HSE06, without phonons or spin–orbit coupling, but for the values that name the coupling", "program": "dft", "known_error": ""}, "notes": ["If this gap lies between the filled and the empty d levels of Pt, excitations within that shell can absorb light far below it.", "The change that spin–orbit coupling makes to the gap is from HSE06 made self-consistent with it.", "Coordinates of k are in the reciprocal axes of the conventional cell."], "values": {"band_gap_eV": 3.58, "gap_type": "direct", "valence_top_at": "zone-boundary point k = (0.5, 0.5, 0)", "conduction_bottom_at": "zone-boundary point k = (0.5, 0.5, 0)", "least_direct_gap_eV": 3.58, "band_gap_with_spin_orbit_eV": 3.46, "gap_type_with_spin_orbit": "indirect, but nearly direct", "least_direct_gap_with_spin_orbit_eV": 3.47}, "structure": {"cell": {"a": 6.924, "b": 9.946, "c": 11.095}, "sites": [["N", "4i", 0, 0, 0.2072], ["H", "8l", 0, 0.2111, 0.2209], ["H", "8m", 0.1179, 0, 0.1511], ["H", "16o", 0.1289, 0.1255, 0.3364], ["Pt", "2b", 0, 0.5, 0.5], ["C", "8l", 0, 0.1245, 0.2806], ["Cl", "4j", 0.5, 0, 0.2109], ["Cl", "8n", 0.2597, 0.1644, 0]], "relaxed_in": "r²SCAN+rVV10", "starting_structure": "a calculated one from the Materials Project"}, "ground_state": {"method": "r²SCAN+rVV10", "program": "dft", "energy_above_hull_meV_per_atom": 74, "band_gap_eV": 2.44, "band_gap_with_spin_orbit_eV": 2.3, "magnetic_order": "none"}, "notes_on_the_results": {"notes": ["The valence bands are as high at the zone-boundary point k = (0.5, 0, 0.5), to within 0.01 eV."]}, "run_times": {"this_property": ["HSE06 single point (29 atoms, 32 k-points): 18 s on 16 vCPUs (AMD EPYC).", "HSE06 single point with band energies (29 atoms, 16 k-points, bands at 2 k-points): 15 s on 16 vCPUs (AMD EPYC).", "HSE06+SOC single point with band energies (29 atoms, 16 k-points, bands at 2 k-points): 91 s on 16 vCPUs (AMD EPYC).", "Together these used 33 vCPU-minutes."]}}